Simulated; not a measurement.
{"fragment": "Ta(NH)", "formula": "TaHN", "face": "ε-TaN(10-11)", "about": "Part of a network of reactions for the thermal atomic layer deposition of TaN on itself. The slab was cut from the crystal at rev-vdW-DF2's lattice (a = 5.210, c = 2.913 Å), and is 9.2 Å thick, with its lowest 58% of atoms held and N outermost. In rev-vdW-DF2 it had the lowest surface energy of 12 endings with the film's own formula, of 4 low-index faces that aren't polar, each in its smallest cell. In rev-vdW-DF2's tests of this slab with Cl, CO and an adatom, a finer k-mesh than the energies' moved an energy of adsorption by up to 0.02 eV (0.7%), a wider cell (where the site was the same) by 0.006 eV (0.3%), and more held layers by 0.03 eV (1.1%), where the percentages are of those energies' mean size. Vibrations are taken on a rigid slab, so by the reduced mass the stretch of a bond to one of its N, other than H's, can be a quarter or more too low. The film is taken to be this form of the crystal, though it may grow in another, or be amorphous.", "method": "Plane-wave PAW DFT. rev-vdW-DF2 made the structures and vibrations, from starts that learned potentials proposed, and r²SCAN+rVV10, optB88-vdW and RPBE are single points on those structures. optB88-vdW is close kin to rev-vdW-DF2, so their agreement shows little, and RPBE has no dispersion, so it binds large fragments too weakly. A star marks what is adsorbed. Each fragment is alone in its cell on a clean face, where a film that grows is crowded and rough. Energies are electronic, with no zero-point energy unless they say so. The slab is Ta48N48, with its lowest 56 atoms held, in a cell of 1.12 nm² by 25 Å, with a dipole correction. Its k-mesh is 2×2 shifted for structures and 3×3 shifted for energies, which are extrapolated from a Gaussian smearing of 0.2 eV. Each energy had a search for lower electronic states. rev-vdW-DF2's also tested for a magnet, and the other methods have spin only where it found one. Free molecules and solids were relaxed in rev-vdW-DF2 too, in cells and meshes of their own, and each method has one cutoff for them and the slab. Atoms count as bonded within 1.22 times the sum of their covalent radii plus 0.1 Å, and hollows of different stacking aren't told apart. Wavenumbers are with the slab held still, so by the reduced mass the stretch of a bond to one of its atoms is too low, by up to about half where that atom is much the lighter.", "search": "The learned potential PET-MAD relaxed 40 starts, which were made by docking it at random sites. It then tried 16 changes to the lowest. Another learned potential relaxed 96 more starts. DFT relaxed 3 of the proposed structures.", "known_errors": ["Against 9 binding energies of H, O and small molecules on Ru, Rh and Ir, derived from measurements, the mean absolute error was 0.33 eV (29% of the mean size) in rev-vdW-DF2, 0.49 (43%) in r²SCAN+rVV10, 0.33 (29%) in optB88-vdW and 0.29 (25%) in RPBE. In rev-vdW-DF2, all of them were too strong. RPBE's error is mostly that of NH₃ and two alkanes, which it binds too weakly or not at all. In rev-vdW-DF2, 7 differences between them of over 0.2 eV (0.61 on average) were 25% off, and 100% had the right sign. So rev-vdW-DF2 missed our pass mark (0.2 eV and 25%, with differences under 50% off and 85% right in sign). Trends between faces are barely tested. No measured case had a halogen, a precursor or a large ligand, or was on Mo or a compound.", "In all 26 whole reactions that were checked against tabulated enthalpies (of metal halides, carbonyls and RuO₄), all four methods put the way from the gaseous precursor to the film too far uphill, by a mean 1.6 to 1.9 eV a molecule (47% to 57% of the mean size). Their spread doesn't show this error, and how it's shared among the steps is unknown.", "A random 75 early fragments were searched again, about three times as hard and from another seed. In rev-vdW-DF2 that found a state over 0.1 eV lower (3% of a mean formation energy) in 6 of them, by at most 0.8 eV. The larger ones among them had had about 50 to 65 starts on PET-MAD, where later ones have 112."], "formation_energy_eV": {"reaction": "Ta(solid) + NH3(g) → Ta(NH)* + H2(g)", "rev-vdW-DF2": -0.56, "r²SCAN+rVV10": -0.52, "optB88-vdW": -0.73, "RPBE": -0.05, "range": "0.68 eV, 146% of their mean size (0.21 eV without RPBE)", "signs": "agree"}, "in_rev-vdW-DF2": {"bonded": "Ta to 1 N and 4 Ta; N to 2 Ta", "bonds_to_the_slab_Å": {"Ta1–N(s)": [2.01], "Ta1–Ta(s)": [2.69, 2.81, 3.23, 3.31], "N2–Ta(s)": [2.15, 2.33]}, "own_bonds_Å": {"Ta1–N2": 2.03, "N2–H3": 1.03}, "bader_charge_e": -0.28, "bader_charges_e": {"Ta1": 0.83, "N2": -1.48, "H3": 0.38}, "work_function_eV": {"clean": 4.28, "with_it": 3.75}, "d_band_centre_of_the_bonded_atoms_when_clean_eV": 0.9, "largest_move_of_a_slab_atom_Å": 0.23, "wavenumbers_cm-1": "96 122 179 262 459 518 669 741 3322", "poses_and_their_eV_above_it_on_the_structures_mesh": [["Ta to 1 N and 4 Ta; N to 2 Ta", 0.0], ["Ta to 2 N and 4 Ta; N to 1 Ta", 0.26], ["Ta to 2 N and 4 Ta; N to 2 Ta", 0.71]], "structure_Å": "Ta1 0.00 0.00 1.20; N2 -1.37 1.47 0.92; H3 -2.06 1.77 1.62; Ta(s) 0.89 0.35 -1.31; Ta(s) -2.56 0.33 -0.74; Ta(s) -0.50 -2.17 -0.52; Ta(s) -0.43 2.82 -0.47; N(s) 1.28 -1.19 0.20"}, "run_times": ["a search for a fragment's poses with the learned potential PET-MAD (99 atoms): 180 s on 16 vCPUs (Intel Xeon).", "relaxations with a learned potential, and not DFT (99 atoms): 16 s on one shared H100.", "rev-vdW-DF2 relaxation of a slab, 4 runs (96 to 99 atoms): 72 to 342 s each on 16 vCPUs (AMD EPYC, Intel Xeon).", "rev-vdW-DF2 single point on a slab, with a search for lower electronic states, 3 runs (96 to 99 atoms): 51 to 1,028 s each on 16 vCPUs (AMD EPYC, Intel Xeon).", "r²SCAN+rVV10 single point on a slab, with a search for lower electronic states, 2 runs (96 to 99 atoms): 307 to 514 s each on 16 vCPUs (AMD EPYC, Intel Xeon).", "optB88-vdW single point on a slab, with a search for lower electronic states, 2 runs (96 to 99 atoms): 78 to 101 s each on 16 vCPUs (AMD EPYC).", "RPBE single point on a slab, with a search for lower electronic states, 2 runs (96 to 99 atoms): 137 to 153 s each on 16 vCPUs (Intel Xeon).", "rev-vdW-DF2 force constants of an adsorbate by finite differences in the DFT code (99 atoms): 2,190 s on 16 vCPUs (Intel Xeon)."]}